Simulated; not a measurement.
{"step": "Si2H6* → SiH3SiH2* + H*", "covered_by": "Si*, 3 in the cell, or 2.6 a nm²", "face": "NiSi(111)", "about": "Part of a network of reactions for the thermal atomic layer deposition of NiSi on itself. The slab was cut from the crystal at rev-vdW-DF2's lattice (a = 5.156, b = 3.364, c = 5.600 Å), and is 8.2 Å thick, with its lowest 57% of atoms held and Ni and Si outermost. In rev-vdW-DF2 it had the lowest surface energy, by only 1 to 3%, of 39 endings of 9 low-index faces that aren't polar, each in its smallest cell, at chemical potentials midway between those of the film's equilibria with its two neighbouring solids. In rev-vdW-DF2's tests of this slab with Cl, CO and an adatom, a finer k-mesh than the energies' moved an energy of adsorption by up to 0.01 eV (0.8%), a wider cell (where the site was the same) by 0.009 eV (0.7%), and more held layers by 0.03 eV (2.3%), where the percentages are of those energies' mean size.", "method": "Plane-wave PAW DFT in our DFT code. rev-vdW-DF2 made the structures and vibrations, from starts that learned potentials proposed, and r²SCAN+rVV10, optB88-vdW and RPBE are single points on those structures. optB88-vdW is close kin to rev-vdW-DF2, so their agreement shows little. RPBE has no dispersion, so it binds large fragments too weakly, to the slab and to each other. A star marks what is adsorbed. Energies are electronic, with no zero-point energy unless they say so. PET-MAD ran with D3 dispersion. The slab is Ni42Si48, with its lowest 51 atoms held, in a cell of 1.16 nm² by 27.5 Å, with a dipole correction. Its k-mesh is 2×2 shifted for structures and 3×3 shifted for energies, which are extrapolated from a Gaussian smearing of 0.2 eV. Each energy had a search for lower electronic states. rev-vdW-DF2's also tested for a magnet, and the other methods have spin only where it found one. In a bond or a structure the slab's atoms are marked (s) and the layer's (l), and z is from the slab's highest atom under the layer alone. Atoms count as bonded within 1.22 times the sum of their covalent radii plus 0.1 Å, and hollows of different stacking aren't told apart. Wavenumbers are with the slab held still, so by the reduced mass the stretch of a bond to one of its atoms is too low, by up to about half where that atom is much the lighter. The layer is held still too, so the stretch of a heavy atom's bond to one of its light atoms can be several times too low. The layer serves as the surface. Its atoms stay near their places in the lowest arrangement found in which all touch the slab, and none of the slab's moves by over about 1.8 Å. Each energy is taken against that layer alone. Whatever the equation names is added to the whole layer. Whether such a layer would form, or last at a process's temperature, isn't tested here. Each reactant and product is at its lowest found, in a cell of its own with the whole layer. But Si2H6* was sought by landing the free molecule, so a lower form may lie behind a barrier. A path may pass through such a form, and the values still count from the given one.", "the_layer_alone_in_rev-vdW-DF2": {"copies_by_their_bonds": {"Si to 2 Ni and 3 Si": 3}}, "search": "The learned potential PET-MAD began 18 scans and 40 guesses with the bonds half made, and refined the lowest. DFT tried 3 of its lowest paths, and a lower one may exist. Moves between sites are taken to be faster than the step.", "known_errors": ["Against 15 barriers of small molecules on Ru, Rh, Ir and NiAl, derived from measurements (three are those of functionals that match molecular beams, one of them RPBE), the mean absolute error was 0.41 eV (46% of the mean size) in rev-vdW-DF2, 0.50 (55%) in r²SCAN+rVV10, 0.35 (39%) in optB88-vdW and 0.16 (18%) in RPBE. On average rev-vdW-DF2 put the 7 from the gas 0.56 eV (77%) too low, the 5 splittings on the surface 0.29 eV (31%) too low and the 3 recombinations 0.28 eV (22%) too high. In rev-vdW-DF2, 29 differences between them of over 0.2 eV (0.87 on average) were 58% off, and 86% had the right sign. So rev-vdW-DF2 missed our pass mark (0.2 eV and 25%, with differences under 50% off and 85% right in sign). RPBE met it. Trends between faces are barely tested. No measured case had a halogen, a precursor or a large ligand, or was on Mo or a silicide.", "That check is of clean faces. Among spectators only two values were checked, water's binding among O on Ru and CO's barrier to burning among O on Rh (with 0.44 of a layer, against the measured 0.5), and the mean absolute error was 0.18 eV (20% of the mean size) in rev-vdW-DF2, 0.33 (37%) in r²SCAN+rVV10, 0.18 (21%) in optB88-vdW and 0.27 (30%) in RPBE. These are too few for a pass.", "A lower arrangement may exist. A fragment that is no step's reactant has seldom had such a start.", "Of 161 random states and tops on covered faces, a search twice as long from another seed found one lower by over 0.1 eV for 29 (18%), by 1.12 eV at most, and only a higher one for 25. It found one for 1 of the 2 that had none.", "In 14 random cases with no spin in the narrower cells, VASP's r²SCAN+rVV10 gave the saddles' heights over their two ends within 0.008 eV of this program's on average (1.0% of their mean size), and 0.04 eV at worst."], "outcome": "The top is a saddle that was converged on DFT's forces, with a negative curvature along its mode. DFT relaxations from its two sides gave the structures before and after it. Those could stop at 0.05 eV/Å, so either may be a shelf and no true minimum.", "top_above_the_reactants_eV": {"covered": {"rev-vdW-DF2": 0.24, "r²SCAN+rVV10": 0.23, "optB88-vdW": 0.33, "RPBE": 0.5, "range": "0.27 eV, 83% of their mean size (0.10 eV without RPBE)"}, "clean": {"rev-vdW-DF2": -0.01, "r²SCAN+rVV10": -0.08, "optB88-vdW": -0.05, "RPBE": -0.1}}, "top_above_the_free_molecule_eV": {"covered": {"rev-vdW-DF2": -0.15, "r²SCAN+rVV10": -0.14, "optB88-vdW": -0.15, "RPBE": 0.73, "range": "0.88 eV, 301% of their mean size (0.01 eV without RPBE)", "signs": "differ, but only by RPBE's"}, "clean": {"rev-vdW-DF2": -0.46, "r²SCAN+rVV10": -0.67, "optB88-vdW": -0.36, "RPBE": 0.28}}, "top_above_the_products_eV": {"covered": {"rev-vdW-DF2": 1.02, "r²SCAN+rVV10": 1.19, "optB88-vdW": 1.08, "RPBE": 1.3, "range": "0.28 eV, 24% of their mean size (0.17 eV without RPBE)"}, "clean": {"rev-vdW-DF2": 1.24, "r²SCAN+rVV10": 1.26, "optB88-vdW": 1.4, "RPBE": 1.31}}, "reaction_energy_eV": {"covered": {"rev-vdW-DF2": -0.78, "r²SCAN+rVV10": -0.96, "optB88-vdW": -0.75, "RPBE": -0.8, "range": "0.21 eV, 26% of their mean size (0.21 eV without RPBE)", "signs": "agree"}, "clean": {"rev-vdW-DF2": -1.25, "r²SCAN+rVV10": -1.34, "optB88-vdW": -1.45, "RPBE": -1.41}}, "rise_of_the_top_from_the_clean_face_eV": {"rev-vdW-DF2": 0.32, "r²SCAN+rVV10": 0.54, "optB88-vdW": 0.21, "RPBE": 0.45, "range": "0.33 eV, 87% of their mean size (0.33 eV without RPBE)", "signs": "agree"}, "rates": {"about": "By transition-state theory, at kT/h over the highest in free energy of the top and the two sides, with no tunnelling, diffusion or count of equivalent paths. Where two fragments meet, a constant is per site, and is to be multiplied by both coverages. The adsorbate's atoms vibrate harmonically on a rigid slab, with imaginary modes and those under 50 cm⁻¹ raised to that, which understates the entropy of what is loosely bound. They leave out the layer's own vibrations and the entropy of its arrangements.", "°C": [200, 300, 400], "forward": {"rev-vdW-DF2_zero_point_change_to_the_top_eV": -0.03, "rev-vdW-DF2_prefactor_over_the_top_at_300_°C_per_s": "3.2e+11", "log10_rate_constant_per_s": {"rev-vdW-DF2": [9.3, 9.6, 9.9], "r²SCAN+rVV10": [9.3, 9.7, 9.9], "optB88-vdW": [8.3, 8.9, 9.2], "RPBE": [6.5, 7.3, 7.9], "range": [2.8, 2.4, 2.0], "range_without_RPBE": [1.0, 0.8, 0.7]}}, "backward": {"rev-vdW-DF2_zero_point_change_to_the_top_eV": -0.02, "rev-vdW-DF2_prefactor_over_the_top_at_300_°C_per_s": "3.4e+12", "log10_rate_constant_per_s": {"rev-vdW-DF2": [1.9, 3.7, 5.1], "r²SCAN+rVV10": [0.0, 2.2, 3.8], "optB88-vdW": [1.2, 3.2, 4.6], "RPBE": [-1.1, 1.3, 3.0], "range": [3.0, 2.4, 2.1], "range_without_RPBE": [1.9, 1.5, 1.3]}}, "from_the_gas": {"about": "Of an ideal gas that is trapped at every collision, and then either leaves or takes this step, on 15 sites a nm².", "collisions_per_site_and_s_at_10_Pa": [10000.0, 9300.0, 8600.0], "log10_chance_per_collision": {"rev-vdW-DF2": [-2.1, -2.3, -2.3], "r²SCAN+rVV10": [-2.3, -2.4, -2.5], "optB88-vdW": [-2.2, -2.3, -2.4], "RPBE": [-11.5, -10.0, -8.9], "range": [9.4, 7.7, 6.6], "range_without_RPBE": [0.2, 0.1, 0.2]}}}, "in_rev-vdW-DF2": {"apart": {"Si2H6*": "no bond to the slab", "H*": "H to 1 Si", "SiH3SiH2*": "Si to 1 Si"}, "along_the_path": {"before": {"eV_against_the_top_on_the_structures_mesh": -0.26, "parting_Si5–H7_Å": 1.49, "bonded": "no bond to the slab"}, "top": {"eV_against_the_top_on_the_structures_mesh": 0.0, "parting_Si5–H7_Å": 1.7, "bonded": "Si to 1 Ni; H to 1 Ni"}, "after": {"eV_against_the_top_on_the_structures_mesh": -0.36, "parting_Si5–H7_Å": 3.43, "bonded": "Si to 1 Ni; H to 1 Ni and 1 Si"}}, "at_the_top": {"bonds_to_the_slab_Å": {"Si5–Ni(s)": [2.54], "H7–Ni(s)": [1.57]}, "own_bonds_Å": {"Si1–H2": 1.5, "Si1–H3": 1.49, "Si1–H4": 1.49, "Si1–Si5": 2.35, "Si5–H6": 1.51, "Si5–H7": 1.7, "Si5–H8": 1.5}, "bader_charge_e": -0.04, "bader_charges_e": {"Si1": 2.04, "H2": -0.64, "H3": -0.65, "H4": -0.65, "Si5": 1.59, "H6": -0.63, "H7": -0.47, "H8": -0.64}, "work_function_eV": {"the_layer_alone": 4.85, "with_it": 4.66}, "wavenumbers_cm-1": "93i 51 64 77 118 163 293 352 399 482 524 693 706 822 880 895 906 974 1599 2079 2113 2128 2149 2159", "structure_Å": "Si1 0.00 0.00 3.01; H2 0.03 0.02 4.51; H3 1.37 -0.28 2.50; H4 -0.95 -1.06 2.56; Si5 -0.75 2.14 2.38; H6 -0.15 3.09 3.38; H7 -0.48 3.37 1.25; H8 -2.24 2.22 2.57; Ni(s) -0.27 2.57 -0.08"}}, "notes": ["Si2H6* is bound differently on the clean face (Si to 2 Ni and 1 Si; H to 1 Ni (×2)), so the two faces' values are of unlike states.", "Si2H6* is taken as it lands from the gas, with no full bond from its Si to the slab. A form with one may be much lower, and may be the one in which it lands on another face.", "The clean face's top is no saddle.", "Where a top lies below the reactants or the products, the barrier is only the rise to the higher of those.", "In RPBE the reactant lies above the free molecule at this structure, so barriers and rates from that state mean little there."], "doubts": ["Some of these results are doubtful; see the notes after them."], "notes_on_the_results": {"doubts": ["In rev-vdW-DF2 3 of 5 starts of Si2H6* on the clean face didn't stay as they were. The lowest of those became SiH3SiH2* + H*, 0.91 eV below the given state, which may be short-lived."]}, "run_times": ["a search for a fragment's layers with the learned potential PET-MAD (111 atoms): 1,681 s on 16 vCPUs (AMD EPYC).", "anneals by molecular dynamics, and relaxations with a learned potential, and not DFT (93 atoms): 109 s on one shared H100.", "relaxations with a learned potential, and not DFT (93 atoms): 1 s on one shared H100.", "rev-vdW-DF2 relaxation of a slab in our DFT code, 3 runs (93 atoms): 56 to 74 s each on 16 vCPUs (AMD EPYC, Intel Xeon).", "rev-vdW-DF2 single point on a slab in our DFT code, with a search for lower electronic states, 4 runs (93 to 101 atoms): 30 to 416 s each on 16 vCPUs (AMD EPYC).", "a search for a fragment's poses with the learned potential PET-MAD (101 atoms): 332 s on 16 vCPUs (AMD EPYC).", "a search for a step's saddles with the learned potential PET-MAD (101 atoms): 2,354 s on 16 vCPUs (Intel Xeon).", "rev-vdW-DF2 search for a saddle and its ends in our DFT code, with the learned potential PET-MAD choosing the steps (101 atoms): 1,403 s on 16 vCPUs (Intel Xeon).", "r²SCAN+rVV10 single point on a slab in our DFT code, with a search for lower electronic states, 2 runs (93 to 101 atoms): 434 to 503 s each on 16 vCPUs (Intel Xeon).", "optB88-vdW single point on a slab in our DFT code, with a search for lower electronic states, 2 runs (93 to 101 atoms): 59 to 153 s each on 16 vCPUs (AMD EPYC, Intel Xeon).", "RPBE single point on a slab in our DFT code, with a search for lower electronic states, 2 runs (93 to 101 atoms): 44 to 63 s each on 16 vCPUs (AMD EPYC, Intel Xeon).", "rev-vdW-DF2 force constants of an adsorbate by finite differences in our DFT code, 2 runs (101 atoms): 396 to 679 s each on 16 vCPUs (Intel Xeon)."]}